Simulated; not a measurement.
{"material": "amorphous SiO₂/largely crystalline HfO₂ with an oxide layer of 50% La and 50% Th", "family": "dipole layers between amorphous silica and largely crystalline hafnia", "design": {"dopant": "Th", "codopant": "La", "share": 50}, "added_cations_1e14_per_cm2": {"La": 3.63, "Th": 3.63}, "method": "Learned potentials made this structure. NEP89 quenched the two films, and PET-MAD relaxed them, and then, with every mass set to 25 u, melted the middle of the stack at 5000 K, held it at 3200 K for 4.5 ps, cooled it to 1400 K in 9 ps and then to 100 K, and relaxed it. r²SCAN at 500 eV (PAW, Γ point, dipole correction) then relaxed it for up to 12 steps, towards 0.12 eV/Å. Atoms tagged 0 stayed where the potentials put them, and those tagged 2 moved as one body. The undoped stacks' and crystalline oxides' values were calculated beforehand in the DFT code, with the same PAW files. A threshold shift is the vacuum step of a blank, which is the same stack with a layer of HfO₂, less this stack's.", "check_against_measurements": "This method missed its check: for six elements, differences between mean shifts were 0.32 V off, where 0.25 was allowed and predicting no change gives 0.44. That supports a large change's direction, and not its size. The other quantities are unchecked. No measured shift was compared for Th.", "limits": "There is no silicon channel, gate metal or fixed charge, and the layer was put at the interface by hand. The potentials have no explicit long-range electrostatics. PET-MAD's energies favour large dipoles more than r²SCAN's do, so it probably exaggerates differences between layers. The slab's free faces can set its gap. The melt's height is fixed by an assumed volume for each oxide, which the added thickness mostly repeats.", "note": "This is one small glass. Its step scatters from glass to glass by 0.6 to 1.2 V, depending on the layer, so only the mean of many is a prediction. A state's shares are as the DFT code divides it among the atoms, and another division would give other shares.", "zero_of_the_shifts": "The blank only adds HfO₂ to HfO₂, which should shift nothing, yet its vacuum step lies 0.26 ± 0.05 V from that of the stack with no layer, for an unknown cause. So the zero of these shifts is unsure by about that much, and those from the blank were mostly more negative than the measured ones.", "threshold_shift_of_all_cells_V": {"mean": -0.472, "standard_error": 0.069, "cells": 128, "mean_from_the_stack_with_no_layer": -0.207}, "r2SCAN": {"vacuum_step_hafnia_less_silica_eV": -1.732, "slab_gap_eV": 3.913, "highest_filled_state_shares": {"Si": 0.0, "O": 0.93, "Hf": 0.02, "La": 0.01, "Th": 0.04}, "lowest_empty_state_shares": {"Si": 0.0, "O": 0.39, "Hf": 0.6, "La": 0.0, "Th": 0.0}, "threshold_shift_V": 0.127, "largest_force_left_eV_per_angstrom": 0.112, "dopants": {"La": {"effective_coordination_number": 5.88, "oxygen_bond_angstrom": 2.449, "share_of_its_oxygens_on_Si": 0.38, "share_of_its_oxygens_on_Hf": 0.67}, "Th": {"effective_coordination_number": 5.48, "oxygen_bond_angstrom": 2.305, "share_of_its_oxygens_on_Si": 0.4, "share_of_its_oxygens_on_Hf": 0.5}}, "Si_O_Si_bridges": 41, "oxygens_on_one_Si": 14, "O_O_bonds": 0}, "structure_from_the_learned_potentials": {"cell_angstrom": [10.5, 10.5, 30.0], "elements": "Si Si O O Si O O Si O Si Si Si O O O O Si Si O O O O Si O O O O O Si O Si O O O O O Si O Si O Si O O O O O O O O O Si O Si Si Si Si O Si O O O O O Si Si O O O O O O Si O Hf O Hf O O O O O O O O O Hf O Hf Hf O O O O O O Hf Hf O Hf Hf O O O O O O Hf Hf O Hf Hf Hf O O Hf O Hf O O Hf O Hf O O Hf Hf O Hf O O O O O O Hf O O O O Hf O Hf O O La O Th La La Th O O O Th La O O O O O O O Th O O O", "tags": "0110000100011010001011010101101001010110101110000001011100011110110101012221211111212112122112121111211222211121222122222222121122211122112211111111111111111111111111", "positions_angstrom": [[4.136, 7.156, 6.562], [7.314, 0.289, 11.517], [7.206, 1.612, 10.511], [8.192, 3.64, 8.88], [0.783, 10.255, 6.214], [3.46, 0.611, 9.246], [5.888, 6.121, 8.781], [4.33, 6.312, 11.937], [10.328, 5.417, 8.159], [1.398, 2.364, 6.708], [1.23, 7.497, 6.133], [8.758, 6.982, 13.577], [7.829, 9.402, 10.809], [1.045, 3.868, 6.284], [3.767, 2.483, 10.824], [9.166, 0.664, 9.079], [3.33, 0.616, 7.639], [4.938, 7.411, 9.177], [5.142, 6.737, 13.226], [4.761, 0.127, 7.099], [4.384, 1.686, 13.645], [6.716, 3.41, 14.325], [5.347, 4.935, 7.759], [1.254, 1.196, 10.497], [4.253, 4.158, 8.668], [9.985, 6.701, 14.595], [7.31, 9.97, 7.315], [1.07, 6.595, 10.291], [9.203, 8.498, 10.884], [4.71, 5.647, 6.443], [8.15, 2.948, 10.401], [0.608, 2.029, 8.089], [0.932, 1.259, 5.579], [10.378, 9.501, 11.382], [3.703, 7.352, 8.121], [2.263, 4.416, 10.32], [5.804, 9.42, 7.383], [3.133, 0.199, 11.932], [0.226, 1.663, 15.963], [8.168, 1.87, 6.934], [10.474, 1.587, 9.508], [9.794, 10.191, 6.81], [8.397, 0.678, 12.668], [5.829, 0.01, 12.119], [2.734, 6.158, 12.302], [0.265, 6.257, 5.69], [1.03, 7.616, 7.762], [5.348, 8.243, 6.315], [2.071, 10.156, 7.232], [5.714, 8.797, 8.887], [7.937, 3.423, 7.307], [9.746, 2.567, 10.586], [8.584, 0.428, 7.557], [2.908, 1.137, 10.63], [3.812, 3.986, 10.232], [1.576, 5.481, 11.346], [6.418, 3.913, 7.13], [10.377, 4.962, 6.597], [2.784, 7.264, 5.705], [4.478, 7.388, 10.711], [9.067, 7.361, 12.041], [7.762, 3.852, 11.692], [2.426, 5.953, 18.482], [0.256, 6.779, 8.928], [4.46, 0.242, 12.963], [7.73, 5.721, 13.535], [2.973, 2.084, 7.009], [9.501, 7.727, 9.461], [0.846, 8.879, 5.363], [3.587, 7.333, 15.792], [8.918, 4.305, 6.352], [7.8, 4.12, 13.307], [3.56, 0.386, 24.573], [10.18, 7.384, 23.11], [6.046, 2.134, 22.81], [8.545, 2.353, 20.462], [6.043, 5.633, 22.817], [2.323, 4.019, 20.408], [2.275, 7.249, 20.623], [5.249, 4.334, 16.792], [10.422, 3.198, 16.436], [9.591, 0.346, 20.863], [0.794, 9.132, 22.817], [7.541, 4.202, 20.143], [0.792, 5.634, 22.823], [5.902, 7.514, 19.046], [7.618, 7.062, 20.027], [2.267, 2.135, 24.201], [3.563, 2.307, 20.451], [8.808, 3.883, 24.578], [8.769, 2.139, 22.614], [1.201, 1.777, 14.668], [2.764, 4.4, 16.016], [3.522, 2.141, 22.618], [6.86, 9.384, 19.571], [10.179, 3.884, 23.106], [0.39, 0.406, 19.124], [9.721, 2.078, 18.907], [8.069, 2.868, 15.86], [0.906, 7.48, 19.028], [6.044, 9.133, 22.814], [10.173, 5.832, 18.926], [4.34, 0.377, 20.846], [3.52, 9.132, 22.621], [3.558, 3.883, 24.576], [8.766, 5.633, 22.621], [2.266, 5.632, 24.206], [3.423, 9.012, 20.516], [1.7, 9.42, 19.57], [8.579, 8.946, 20.464], [2.265, 9.132, 24.205], [3.88, 5.801, 17.038], [8.808, 0.386, 24.568], [8.807, 7.384, 24.58], [7.515, 9.132, 24.202], [4.355, 8.841, 18.721], [10.183, 0.384, 23.101], [6.367, 3.882, 24.627], [3.517, 5.633, 22.62], [7.516, 2.135, 24.198], [3.557, 7.383, 24.574], [4.932, 0.384, 23.103], [6.369, 0.386, 24.627], [1.117, 3.882, 24.633], [8.939, 5.616, 20.499], [7.514, 5.632, 24.204], [4.508, 2.473, 18.67], [6.22, 3.721, 18.562], [1.12, 0.385, 24.628], [1.117, 7.386, 24.637], [6.366, 7.384, 24.63], [9.142, 3.586, 14.104], [5.8, 6.988, 17.114], [1.833, 1.638, 19.636], [4.929, 3.883, 23.102], [8.769, 9.13, 22.619], [7.858, 4.007, 17.422], [9.996, 7.456, 20.966], [0.795, 2.136, 22.814], [4.929, 7.382, 23.104], [9.684, 9.1, 18.805], [3.505, 5.594, 20.469], [4.822, 7.438, 20.922], [9.965, 3.855, 20.962], [2.413, 9.403, 15.859], [9.207, 1.098, 15.635], [4.383, 2.625, 15.598], [0.757, 4.765, 14.571], [9.31, 8.994, 16.142], [0.064, 0.533, 12.916], [5.008, 5.565, 19.039], [7.936, 8.188, 14.322], [3.896, 0.643, 16.577], [5.736, 8.001, 15.006], [0.862, 3.823, 18.636], [0.398, 9.606, 14.519], [4.73, 4.864, 11.244], [6.794, 9.478, 16.554], [4.778, 3.886, 21.034], [4.277, 9.58, 14.08], [6.415, 1.931, 16.585], [0.779, 0.606, 17.092], [5.688, 0.305, 18.053], [0.927, 8.063, 17.122], [6.954, 1.851, 19.38], [0.545, 4.806, 12.34]]}, "structure_after_r2SCAN": {"cell_angstrom": [10.5, 10.5, 30.0], "elements": "Si Si O O Si O O Si O Si Si Si O O O O Si Si O O O O Si O O O O O Si O Si O O O O O Si O Si O Si O O O O O O O O O Si O Si Si Si Si O Si O O O O O Si Si O O O O O O Si O Hf O Hf O O O O O O O O O Hf O Hf Hf O O O O O O Hf Hf O Hf Hf O O O O O O Hf Hf O Hf Hf Hf O O Hf O Hf O O Hf O Hf O O Hf Hf O Hf O O O O O O Hf O O O O Hf O Hf O O La O Th La La Th O O O Th La O O O O O O O Th O O O", "tags": "0110000100011010001011010101101001010110101110000001011100011110110101012221211111212112122112121111211222211121222122222222121122211122112211111111111111111111111111", "positions_angstrom": [[4.136, 7.156, 6.562], [7.254, 0.272, 11.398], [7.146, 1.607, 10.407], [8.192, 3.64, 8.88], [0.783, 10.255, 6.214], [3.46, 0.611, 9.246], [5.888, 6.121, 8.781], [4.297, 6.296, 11.92], [10.328, 5.417, 8.159], [1.398, 2.364, 6.708], [1.23, 7.497, 6.133], [8.75, 7.047, 13.438], [7.789, 9.392, 10.701], [1.045, 3.868, 6.284], [3.706, 2.506, 10.816], [9.166, 0.664, 9.079], [3.33, 0.616, 7.639], [4.938, 7.411, 9.177], [5.117, 6.685, 13.208], [4.761, 0.127, 7.099], [4.473, 1.717, 13.474], [6.674, 3.51, 14.196], [5.347, 4.935, 7.759], [1.237, 1.247, 10.48], [4.253, 4.158, 8.668], [9.952, 6.758, 14.479], [7.31, 9.97, 7.315], [1.074, 6.659, 10.288], [9.192, 8.541, 10.774], [4.71, 5.647, 6.443], [8.105, 2.93, 10.363], [0.608, 2.029, 8.089], [0.932, 1.259, 5.579], [10.328, 9.591, 11.243], [3.703, 7.352, 8.121], [2.251, 4.465, 10.235], [5.804, 9.42, 7.383], [3.084, 0.199, 11.884], [0.236, 1.753, 15.746], [8.168, 1.87, 6.934], [10.455, 1.595, 9.498], [9.794, 10.191, 6.81], [8.281, 0.696, 12.574], [5.76, -0.055, 11.932], [2.698, 6.125, 12.291], [0.265, 6.257, 5.69], [1.03, 7.616, 7.762], [5.348, 8.243, 6.315], [2.071, 10.156, 7.232], [5.714, 8.797, 8.887], [7.937, 3.423, 7.307], [9.697, 2.534, 10.599], [8.584, 0.428, 7.557], [2.875, 1.153, 10.604], [3.788, 3.996, 10.212], [1.558, 5.492, 11.284], [6.418, 3.913, 7.13], [10.377, 4.962, 6.597], [2.784, 7.264, 5.705], [4.446, 7.377, 10.703], [9.112, 7.388, 11.915], [7.682, 3.892, 11.585], [2.433, 6.063, 18.29], [0.256, 6.779, 8.928], [4.452, 0.258, 12.833], [7.703, 5.805, 13.394], [2.973, 2.084, 7.009], [9.486, 7.738, 9.375], [0.846, 8.879, 5.363], [3.602, 7.434, 15.63], [8.918, 4.305, 6.352], [7.751, 4.205, 13.179], [3.574, 0.514, 24.294], [10.193, 7.512, 22.831], [6.06, 2.262, 22.531], [8.564, 2.479, 20.19], [6.057, 5.761, 22.538], [2.344, 4.133, 20.194], [2.298, 7.385, 20.402], [5.244, 4.434, 16.556], [10.402, 3.271, 16.238], [9.625, 0.473, 20.614], [0.808, 9.26, 22.538], [7.563, 4.329, 19.887], [0.806, 5.763, 22.544], [5.934, 7.623, 18.782], [7.672, 7.187, 19.699], [2.28, 2.263, 23.923], [3.571, 2.43, 20.179], [8.822, 4.011, 24.299], [8.783, 2.267, 22.335], [1.22, 1.895, 14.464], [2.721, 4.475, 15.877], [3.536, 2.269, 22.339], [6.838, 9.501, 19.402], [10.193, 4.012, 22.828], [0.406, 0.526, 18.884], [9.717, 2.182, 18.634], [8.072, 2.952, 15.68], [0.921, 7.588, 18.815], [6.058, 9.261, 22.535], [10.189, 5.947, 18.659], [4.357, 0.497, 20.561], [3.534, 9.26, 22.342], [3.571, 4.011, 24.297], [8.78, 5.761, 22.342], [2.279, 5.761, 23.927], [3.445, 9.128, 20.237], [1.716, 9.544, 19.326], [8.587, 9.071, 20.197], [2.279, 9.26, 23.926], [3.876, 5.891, 16.832], [8.822, 0.514, 24.289], [8.82, 7.512, 24.301], [7.528, 9.26, 23.923], [4.364, 8.928, 18.443], [10.196, 0.512, 22.822], [6.381, 4.011, 24.348], [3.531, 5.761, 22.341], [7.53, 2.263, 23.919], [3.571, 7.511, 24.296], [4.946, 0.512, 22.824], [6.383, 0.514, 24.349], [1.131, 4.01, 24.355], [8.956, 5.734, 20.219], [7.528, 5.76, 23.926], [4.497, 2.604, 18.404], [6.224, 3.847, 18.329], [1.133, 0.513, 24.349], [1.13, 7.514, 24.358], [6.38, 7.512, 24.351], [9.104, 3.658, 13.932], [5.848, 7.012, 16.881], [1.848, 1.773, 19.357], [4.942, 4.011, 22.823], [8.782, 9.258, 22.34], [7.855, 4.145, 17.191], [10.016, 7.579, 20.7], [0.808, 2.264, 22.535], [4.943, 7.51, 22.825], [9.681, 9.245, 18.547], [3.512, 5.719, 20.21], [4.852, 7.55, 20.658], [9.99, 3.981, 20.686], [2.429, 9.491, 15.656], [9.235, 1.176, 15.377], [4.389, 2.715, 15.405], [0.756, 4.845, 14.429], [9.336, 9.047, 15.961], [-0.031, 0.641, 12.785], [5.018, 5.683, 18.797], [7.944, 8.29, 14.129], [3.955, 0.713, 16.375], [5.766, 8.079, 14.868], [0.901, 3.942, 18.398], [0.419, 9.699, 14.343], [4.699, 4.851, 11.243], [6.84, 9.517, 16.455], [4.808, 4.005, 20.756], [4.28, 9.604, 13.948], [6.43, 2.021, 16.404], [0.799, 0.701, 16.863], [5.702, 0.413, 17.873], [0.945, 8.156, 16.921], [6.945, 1.982, 19.169], [0.496, 4.779, 12.208]]}, "run_times": ["melt and quench of 2 cells with the learned potential PET-MAD, 64 runs (166 atoms): 2,621 to 6,286 s each on 4 vCPUs (AMD EPYC, Intel Xeon).", "r²SCAN relaxation, 128 runs (166 atoms): 142 to 2,035 s each on 16 vCPUs (AMD EPYC, Intel Xeon).", "HSE06 single point, 4 runs (166 atoms): 445 to 639 s each on 16 vCPUs (AMD EPYC)."]}